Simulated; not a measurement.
{"formula": "Ca8IrSn2", "space_group": "C2/m", "property": "optical response and colour of a metal", "method": {"name": "r²SCAN", "program": "dft", "known_error": "In our tests on 21 metals, its reflectance near 633 nm missed the measured one by 4 percentage points in the median, but by 19 to 28 in copper, TiN and AuAl₂, and in an earlier test by 38 in VN."}, "notes": ["The spectrum is that of independent particles, without local fields or spin–orbit coupling. The free electrons' damping isn't calculated, but taken as 0.1 eV. The transitions between bands are smeared by 0.1 eV, and their lifetimes, which would smooth peaks and dips, are left out.", "A reflectance is a flat surface's at normal incidence, and the colour is that of its mirror reflection in daylight. They and ε are means over polarisations. The film is free-standing and has that mean ε, and the sunlight is AM1.5G. The sphere is far smaller than the wavelength, and a value for a range is a mean over photon energy.", "The lowest plasmon is taken as the first energy at which ε₁ rises through zero with an ε₂ under 2, or under 5 if that zero is sharp. The strongest peak of energy loss can lie far higher. Over 8 eV ε₁ often grazes zero, so the plasmon can be many eV wide, and another zero could have counted. Its energy hasn't been tested against measurement."], "values": {"unscreened_plasma_energy_of_free_electrons_eV": 1.74, "least_unscreened_plasma_energy_over_polarisations_eV": 1.2, "polarisation_of_plasmon_and_onset": "in the direction in which the crystal conducts best", "lowest_plasmon_eV": 10.73, "interband_onset_eV": null, "reflectance_percent": {"450 nm": 50, "550 nm": 48, "633 nm": 47, "650 nm": 47}, "permittivity_at_633_nm": {"ε1": 3.4, "ε2": 16}, "interband_ε2": {"0.5 eV": 21, "0.75 eV": 19, "1 eV": 20, "1.25 eV": 18, "1.5 eV": 15, "2 eV": 16, "3 eV": 9.5, "5 eV": 4.1}, "colour_CIELAB": {"L*": 75, "a*": -1, "b*": -2, "C*": 2}, "sunlight_absorbed_by_an_opaque_piece_percent": 52, "daylight_through_a_10_nm_film_percent": 29, "width_of_hyperbolic_range_eV": 0.06, "absorption_of_a_small_sphere_in_water_um2_per_um3": {"400 to 700 nm": 20, "700 to 1350 nm": 6.0}, "mean_interband_ε2_from_800_to_2500_nm": 19}, "structure": {"cell": {"a": 18.746, "b": 5.304, "c": 7.148, "beta": 109.24}, "sites": [["Ca", "4i", 0.0954, 0, 0.4124], ["Ca", "4i", 0.1448, 0, 0.9377], ["Ca", "4i", 0.2953, 0, 0.7239], ["Ca", "4i", 0.4806, 0, 0.2027], ["Ir", "2a", 0, 0, 0], ["Sn", "4i", 0.317, 0, 0.2957]], "relaxed_in": "r²SCAN", "starting_structure": "a calculated one from the Alexandria database"}, "ground_state": {"method": "r²SCAN", "program": "dft", "energy_above_hull_meV_per_atom": 53, "magnetic_order": "none"}, "notes_on_the_results": {"notes": ["The free electrons' plasma energy is 1.74 eV (2.2 along b, 1.7 at 4° from c and 1.2 nearly perpendicular to the bc plane). The plasmon is given for light polarised in the direction in which the crystal conducts best. That polarisation's ε₁ first rises through zero at 0.56 eV, but with an ε₂ of 12 that is too damped to count as a plasmon. The lowest zero that is sharp, or has little loss, is the plasmon at 10.73 eV.", "For light polarised in the direction in which the crystal conducts best, the ε₂ of the transitions between bands is already over 1 at 0.3 eV, the lowest energy that is looked at, so no onset is given. A clear window, in which it stays under 1 just above the plasmon, is looked for only where the plasmon lies under 5 eV.", "At 633 nm, depending on the polarisation, the reflectance runs from 44 to 51%, a contrast of 7 points.", "The absorption of a small sphere of it in water has no strong, clear peak between 0.5 and 5 eV, but rises to 105 μm² per μm³ by 5 eV. The sphere's plasmon needs ε₁ near −3.5 and a small ε₂.", "From 0.3 eV, the lowest energy that is looked at, to 0.36 eV the crystal is hyperbolic: ε₁ is negative for one polarisation and positive for another, and in both larger in size than ε₂. The loss matters least at 0.32 eV, where ε is −37 + 34i along b and 30 + 23i at 30° from a. Its upper end is set by the negative ε₁, and just beyond it ε is −24 + 25i along b."]}, "run_times": {"this_property": ["r²SCAN single point with independent-particle optics (11 atoms, 200 k-points, 100-point k-mesh for the optics, 199 bands, k·p interpolation between the k-points): 53 s on 16 vCPUs (AMD EPYC)."]}}